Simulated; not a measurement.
{"material": "amorphous SiO₂/largely crystalline HfO₂ with an oxide layer of 75% Ac and 25% Sr", "family": "dipole layers between amorphous silica and largely crystalline hafnia", "design": {"dopant": "Ac", "codopant": "Sr", "share": 25}, "added_cations_1e14_per_cm2": {"Ac": 5.44, "Sr": 1.81}, "method": "Learned potentials made this structure. NEP89 quenched the two films, and PET-MAD relaxed them, and then, with every mass set to 25 u, melted the middle of the stack at 5000 K, held it at 3200 K for 4.5 ps, cooled it to 1400 K in 9 ps and then to 100 K, and relaxed it. r²SCAN at 500 eV (PAW, Γ point, dipole correction) then relaxed it for up to 12 steps, towards 0.12 eV/Å. Atoms tagged 0 stayed where the potentials put them, and those tagged 2 moved as one body. The undoped stacks' and crystalline oxides' values were calculated beforehand in the DFT code, with the same PAW files. A threshold shift is the vacuum step of a blank, which is the same stack with a layer of HfO₂, less this stack's.", "check_against_measurements": "This method missed its check: for six elements, differences between mean shifts were 0.32 V off, where 0.25 was allowed and predicting no change gives 0.44. That supports a large change's direction, and not its size. The other quantities are unchecked. No measured shift was compared for Ac. Measured with Sr alone, in other stacks: the most negative of five caps of unknown dose (Kirsch et al., Applied Physics Letters, 2008), whose shifts were 0.25 to 0.6 V in size (Sivasubramani et al., VLSI Symposium 2007).", "limits": "There is no silicon channel, gate metal or fixed charge, and the layer was put at the interface by hand. The potentials have no explicit long-range electrostatics. PET-MAD's energies favour large dipoles more than r²SCAN's do, so it probably exaggerates differences between layers. The slab's free faces can set its gap. The melt's height is fixed by an assumed volume for each oxide, which the added thickness mostly repeats.", "note": "This is one small glass. Its step scatters from glass to glass by 0.6 to 1.2 V, depending on the layer, so only the mean of many is a prediction. A state's shares are as the DFT code divides it among the atoms, and another division would give other shares.", "zero_of_the_shifts": "The blank only adds HfO₂ to HfO₂, which should shift nothing, yet its vacuum step lies 0.26 ± 0.05 V from that of the stack with no layer, for an unknown cause. So the zero of these shifts is unsure by about that much, and those from the blank were mostly more negative than the measured ones.", "threshold_shift_of_all_cells_V": {"mean": -0.721, "standard_error": 0.079, "cells": 128, "mean_from_the_stack_with_no_layer": -0.456}, "r2SCAN": {"vacuum_step_hafnia_less_silica_eV": -2.064, "slab_gap_eV": 3.579, "highest_filled_state_shares": {"O": 0.94, "Si": 0.04, "Hf": 0.0, "Ac": 0.02, "Sr": 0.0}, "lowest_empty_state_shares": {"O": 0.39, "Si": 0.0, "Hf": 0.6, "Ac": 0.0, "Sr": 0.0}, "threshold_shift_V": 1.297, "largest_force_left_eV_per_angstrom": 0.065, "dopants": {"Ac": {"effective_coordination_number": 5.97, "oxygen_bond_angstrom": 2.548, "share_of_its_oxygens_on_Si": 0.66, "share_of_its_oxygens_on_Hf": 0.41}, "Sr": {"effective_coordination_number": 4.99, "oxygen_bond_angstrom": 2.51, "share_of_its_oxygens_on_Si": 0.7, "share_of_its_oxygens_on_Hf": 0.3}}, "Si_O_Si_bridges": 39, "oxygens_on_one_Si": 18, "O_O_bonds": 0}, "structure_from_the_learned_potentials": {"cell_angstrom": [10.5, 10.5, 30.0], "elements": "O Si Si O O Si Si O O Si O O O O O O Si Si O O O O O Si O O O O O Si O O Si Si Si O O O O O Si O Si O O Si O Si O O O O O O Si Si Si O Si O Si O O O O O Si Si Si O O O O O Hf O O O O O Hf O Hf O Hf O O O O Hf O O O O O Hf O Hf Hf O Hf O O Hf Hf O O O O Hf O O Hf O O Hf Hf O Hf Hf O Hf Hf O O O Hf O O O O Hf O Hf O O Hf Hf O O O O O O O O O O O Ac O Ac Ac Ac O Ac O O O O Sr Ac Sr", "tags": "1000100101101101111100110000111110100111001011001001100111001011001001112222122121212212112222211222212112121122122112121111112121122112221111111111111111111111111", "positions_angstrom": [[0.551, 2.159, 10.424], [0.858, 0.258, 6.683], [0.683, 7.931, 6.335], [0.767, 7.976, 7.965], [7.144, 3.426, 16.518], [5.648, 7.048, 6.59], [1.409, 3.101, 6.748], [5.874, 0.308, 14.477], [6.904, 7.275, 5.537], [2.124, 3.31, 13.54], [2.6, 10.469, 12.59], [8.52, 2.298, 8.21], [5.15, 3.79, 14.752], [5.881, 10.286, 18.753], [2.857, 6.079, 8.055], [9.818, 1.077, 12.479], [6.019, 7.319, 14.938], [5.553, 3.498, 16.313], [9.274, 6.953, 11.592], [1.782, 9.161, 10.392], [10.346, 3.455, 6.49], [1.143, 9.414, 5.801], [3.31, 2.356, 12.858], [1.778, 7.951, 14.868], [4.306, 6.373, 5.934], [8.108, 4.556, 6.989], [7.948, 8.412, 7.622], [8.141, 2.042, 5.737], [7.13, 10.075, 12.076], [7.867, 2.732, 9.67], [5.337, 5.457, 12.601], [0.576, 6.151, 9.721], [6.775, 9.752, 13.651], [8.178, 8.204, 6.001], [6.327, 0.181, 10.81], [1.36, 10.481, 8.206], [1.685, 6.778, 5.807], [3.044, 1.769, 10.33], [6.28, 9.538, 9.632], [6.006, 8.295, 16.247], [8.206, 0.493, 6.291], [6.148, 6.028, 7.738], [4.546, 5.082, 13.904], [6.993, 0.261, 7.386], [5.874, 8.342, 13.603], [3.375, 1.118, 11.763], [1.627, 2.932, 8.335], [8.802, 3.104, 6.814], [9.899, 8.636, 9.779], [5.395, 8.51, 7.319], [6.852, 3.969, 9.24], [8.82, 3.174, 10.988], [3.15, 6.708, 10.456], [9.749, 0.4, 6.805], [2.838, 5.842, 6.461], [1.908, 2.827, 9.873], [9.658, 6.939, 10.024], [8.142, 9.496, 14.459], [6.639, 9.308, 8.054], [1.596, 1.596, 6.115], [10.185, 2.427, 11.755], [2.412, 4.269, 6.175], [4.83, 0.399, 11.428], [6.957, 1.522, 10.223], [9.667, 7.594, 5.812], [8.064, 9.692, 5.296], [2.192, 5.831, 9.571], [0.899, 9.18, 9.056], [7.376, 5.182, 8.306], [8.462, 6.115, 9.167], [0.759, 3.366, 12.646], [2.332, 4.329, 10.241], [4.543, 6.592, 22.893], [4.213, 8.341, 24.704], [3.064, 10.092, 24.278], [7.022, 4.842, 24.657], [9.372, 1.583, 17.224], [9.466, 8.345, 24.701], [7.064, 10.095, 22.698], [0.629, 1.461, 21.001], [0.4, 1.342, 23.171], [8.826, 3.39, 19.69], [5.657, 4.841, 23.179], [8.961, 8.609, 17.578], [3.067, 3.091, 24.275], [1.769, 4.847, 24.654], [4.787, 4.65, 17.16], [7.07, 6.586, 22.696], [3.344, 3.192, 18.847], [6.787, 10.068, 20.57], [4.54, 3.092, 22.884], [4.539, 10.094, 22.893], [9.792, 6.595, 22.888], [1.768, 1.342, 24.644], [9.465, 4.847, 24.704], [1.82, 10.048, 20.592], [0.658, 6.697, 18.978], [8.32, 6.592, 24.281], [5.655, 1.344, 23.182], [9.463, 1.338, 24.699], [8.319, 3.093, 24.286], [10.032, 4.777, 17.166], [1.815, 3.096, 22.691], [2.126, 3.078, 20.531], [4.712, 4.801, 19.276], [7.07, 3.092, 22.699], [3.106, 1.14, 20.331], [9.791, 3.096, 22.895], [3.397, 0.135, 17.639], [9.952, 1.54, 19.196], [9.785, 10.092, 22.883], [7.024, 8.342, 24.649], [9.04, 3.364, 16.152], [1.815, 10.089, 22.69], [1.819, 6.591, 22.691], [7.113, 2.874, 20.587], [10.065, 4.902, 19.228], [4.209, 1.346, 24.703], [6.978, 6.791, 20.559], [3.067, 6.591, 24.279], [8.196, 8.608, 20.425], [4.444, 1.394, 18.735], [2.114, 6.597, 20.469], [5.744, 6.571, 19.047], [3.112, 6.069, 18.669], [3.305, 4.835, 20.838], [0.406, 4.846, 23.176], [6.198, 4.811, 20.95], [1.772, 8.344, 24.648], [1.503, 6.62, 15.77], [0.615, 8.291, 21.061], [8.318, 10.091, 24.28], [7.021, 1.346, 24.658], [9.804, 8.237, 19.308], [5.76, 8.372, 21.088], [4.212, 4.838, 24.698], [0.404, 8.346, 23.173], [5.653, 8.343, 23.179], [0.716, 4.851, 20.938], [5.821, 1.326, 21.079], [8.213, 0.998, 20.067], [2.992, 8.803, 15.551], [0.322, 10.12, 19.171], [8.679, 6.283, 19.604], [5.884, 3.014, 19.072], [2.054, 7.694, 13.283], [2.963, 8.468, 20.076], [4.936, 2.032, 16.72], [9.132, 3.97, 14.396], [3.786, 8.208, 11.865], [2.913, 4.738, 13.796], [3.512, 0.62, 15.179], [0.023, 9.29, 12.395], [4.118, 8.231, 17.815], [7.341, 6.451, 14.783], [2.236, 4.622, 16.742], [0.8, 3.133, 18.93], [1.893, 2.731, 15.048], [4.63, 6.401, 14.933], [0.373, 8.781, 14.796], [7.82, 5.221, 12.685], [7.529, 10.283, 16.663], [9.448, 7.025, 15.786]]}, "structure_after_r2SCAN": {"cell_angstrom": [10.5, 10.5, 30.0], "elements": "O Si Si O O Si Si O O Si O O O O O O Si Si O O O O O Si O O O O O Si O O Si Si Si O O O O O Si O Si O O Si O Si O O O O O O Si Si Si O Si O Si O O O O O Si Si Si O O O O O Hf O O O O O Hf O Hf O Hf O O O O Hf O O O O O Hf O Hf Hf O Hf O O Hf Hf O O O O Hf O O Hf O O Hf Hf O Hf Hf O Hf Hf O O O Hf O O O O Hf O Hf O O Hf Hf O O O O O O O O O O O Ac O Ac Ac Ac O Ac O O O O Sr Ac Sr", "tags": "1000100101101101111100110000111110100111001011001001100111001011001001112222122121212212112222211222212112121122122112121111112121122112221111111111111111111111111", "positions_angstrom": [[0.617, 2.15, 10.49], [0.858, 0.258, 6.683], [0.683, 7.931, 6.335], [0.767, 7.976, 7.965], [6.91, 3.643, 16.433], [5.648, 7.048, 6.59], [1.409, 3.101, 6.748], [5.881, 0.352, 14.356], [6.904, 7.275, 5.537], [2.072, 3.476, 13.365], [2.637, 10.588, 12.54], [8.52, 2.298, 8.21], [4.985, 3.853, 14.6], [5.581, 10.452, 18.557], [2.857, 6.079, 8.055], [9.764, 1.22, 12.504], [5.978, 7.372, 14.828], [5.33, 3.644, 16.18], [9.249, 6.996, 11.573], [1.761, 9.195, 10.393], [10.346, 3.455, 6.49], [1.143, 9.414, 5.801], [3.239, 2.51, 12.67], [1.724, 8.183, 14.727], [4.306, 6.373, 5.934], [8.108, 4.556, 6.989], [7.948, 8.412, 7.622], [8.141, 2.042, 5.737], [7.201, 10.094, 12.004], [7.879, 2.754, 9.652], [5.294, 5.482, 12.44], [0.563, 6.146, 9.71], [6.778, 9.763, 13.555], [8.178, 8.204, 6.001], [6.35, 0.208, 10.778], [1.36, 10.481, 8.206], [1.685, 6.778, 5.807], [3.106, 1.766, 10.195], [6.276, 9.55, 9.621], [5.922, 8.362, 16.121], [8.206, 0.493, 6.291], [6.148, 6.028, 7.738], [4.473, 5.172, 13.735], [6.993, 0.261, 7.386], [5.891, 8.364, 13.463], [3.404, 1.198, 11.666], [1.627, 2.932, 8.335], [8.802, 3.104, 6.814], [9.887, 8.648, 9.744], [5.395, 8.51, 7.319], [6.852, 3.969, 9.24], [8.853, 3.25, 10.902], [3.153, 6.721, 10.435], [9.749, 0.4, 6.805], [2.838, 5.842, 6.461], [1.931, 2.831, 9.861], [9.655, 6.953, 10.017], [8.121, 9.474, 14.392], [6.639, 9.308, 8.054], [1.596, 1.596, 6.115], [10.159, 2.535, 11.742], [2.412, 4.269, 6.175], [4.879, 0.481, 11.413], [7.002, 1.535, 10.204], [9.667, 7.594, 5.812], [8.064, 9.692, 5.296], [2.187, 5.84, 9.575], [0.899, 9.18, 9.056], [7.376, 5.182, 8.306], [8.453, 6.115, 9.17], [0.675, 3.581, 12.552], [2.337, 4.334, 10.238], [4.252, 6.805, 22.672], [3.922, 8.555, 24.483], [2.774, 10.305, 24.057], [6.731, 5.055, 24.436], [9.134, 1.831, 17.027], [9.175, 8.558, 24.48], [6.774, 10.309, 22.477], [0.321, 1.689, 20.803], [0.11, 1.555, 22.95], [8.56, 3.612, 19.508], [5.366, 5.054, 22.958], [8.742, 8.865, 17.42], [2.776, 3.305, 24.054], [1.479, 5.061, 24.433], [4.512, 4.79, 16.978], [6.78, 6.799, 22.475], [3.064, 3.374, 18.66], [6.506, 10.27, 20.343], [4.25, 3.305, 22.664], [4.248, 10.308, 22.672], [9.501, 6.809, 22.667], [1.477, 1.555, 24.423], [9.174, 5.061, 24.483], [1.548, 10.253, 20.352], [0.375, 6.908, 18.773], [8.03, 6.806, 24.06], [5.365, 1.558, 22.962], [9.172, 1.551, 24.478], [8.028, 3.306, 24.065], [9.795, 5.025, 16.91], [1.524, 3.309, 22.47], [1.831, 3.289, 20.313], [4.431, 4.989, 19.085], [6.78, 3.306, 22.479], [2.807, 1.359, 20.185], [9.5, 3.309, 22.675], [3.064, 0.32, 17.518], [9.673, 1.765, 18.982], [9.494, 10.306, 22.662], [6.733, 8.555, 24.429], [8.776, 3.573, 15.955], [1.524, 10.302, 22.47], [1.529, 6.805, 22.47], [6.839, 3.076, 20.362], [9.783, 5.124, 18.972], [3.919, 1.56, 24.482], [6.695, 6.997, 20.335], [2.776, 6.804, 24.058], [7.903, 8.811, 20.231], [4.147, 1.554, 18.56], [1.833, 6.798, 20.239], [5.483, 6.74, 18.836], [2.847, 6.262, 18.491], [3.022, 5.03, 20.66], [0.115, 5.06, 22.956], [5.909, 5.019, 20.762], [1.481, 8.557, 24.427], [1.414, 6.928, 15.724], [0.326, 8.515, 20.868], [8.028, 10.305, 24.059], [6.73, 1.56, 24.438], [9.524, 8.439, 19.128], [5.472, 8.577, 20.88], [3.921, 5.051, 24.477], [0.114, 8.559, 22.952], [5.362, 8.557, 22.958], [0.416, 5.069, 20.722], [5.536, 1.525, 20.872], [7.905, 1.208, 19.8], [3.071, 8.942, 15.259], [0.032, 10.345, 18.989], [8.402, 6.495, 19.405], [5.601, 3.222, 18.895], [1.838, 7.785, 13.16], [2.672, 8.664, 19.878], [4.771, 2.153, 16.594], [8.862, 3.801, 14.128], [3.721, 8.268, 11.857], [2.829, 4.91, 13.617], [3.329, 0.814, 14.986], [-0.099, 9.404, 12.321], [3.905, 8.383, 17.572], [7.288, 6.467, 14.707], [1.982, 4.805, 16.521], [0.521, 3.355, 18.712], [1.835, 2.891, 14.869], [4.571, 6.494, 14.743], [0.434, 9.167, 14.748], [7.73, 5.272, 12.524], [7.281, 10.543, 16.491], [9.33, 7.454, 15.582]]}, "run_times": ["melt and quench of 2 cells with the learned potential PET-MAD, 64 runs (163 atoms): 2,123 to 6,211 s each on 4 vCPUs (AMD EPYC, Intel Xeon).", "r²SCAN relaxation, 128 runs (163 atoms): 343 to 2,501 s each on 16 vCPUs (AMD EPYC, Intel Xeon).", "HSE06 single point, 4 runs (163 atoms): 776 to 2,224 s each on 16 vCPUs (AMD EPYC, Intel Xeon)."]}